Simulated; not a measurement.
{"formula": "RbNpH2Br8", "space_group": "P-1", "property": "relaxed structure and formation energy", "method": {"name": "r²SCAN+rVV10", "program": "dft", "known_error": "On compounds of Pa to Cm in our tests, with or without rVV10, it missed over 50 measured formation enthalpies by 0.07 to 0.08 eV per atom and 147 volumes by 2.2% on average."}, "notes": ["A learned potential took the relaxation's first steps, and DFT finished it. No distortion of lower symmetry was looked for, except any that an order of spins or orbitals brings, so the crystal may be unstable against one.", "The values with spin–orbit coupling rest on a further run, with no atom moved and the spins started along c. All the others leave it out. With Pa to Cm we haven't tested the coupling's effect on the formation energy against measurement, and it can differ much between functionals and between programs.", "The hull is built from a list of measured and predicted phases of these elements, in the same method. Most of those were relaxed by a learned potential and then loosely by DFT, which in a few left the potential's cell as it was.", "In our tests the cohesive energies of Th to Cm missed by up to 1 eV per atom.", "A label such as Br1 counts that element's sites, in the structure's order.", "The formation energy is relative to bcc Rb, α-Np, H₂ molecules and solid Br₂.", "Our list of phases has no other structure of this formula, so none was compared.", "A partly filled 5f shell has several states in r²SCAN, and a calculation can end in one that is up to 0.1 eV per atom above the lowest, with another gap and another ranking of the magnetic orders.", "The moments on neptunium are the spins alone, without the orbital moment, which opposes the spin and is usually as large or larger. The real moments on neptunium, and their order, may be quite different, or they may vanish.", "Neptunium has no stable isotope, so this crystal is radioactive.", "Its gap is called direct or indirect in the zone of the magnetic cell, which is twice as large as the crystal's primitive cell and folds its bands. r²SCAN puts the filled 5f levels of neptunium too high and the empty ones too low, so the real gap may be much wider than r²SCAN's, as it was by 1.5 to 2 eV in our tests of three dioxides.", "r²SCAN+rVV10 can choose the wrong magnetic order, or give one to a crystal that really has none."], "caution": "Some of these results are doubtful; see the notes after them.", "values": {"formation_energy_eV_per_atom": -1.08, "energy_above_hull_meV_per_atom": 43, "cohesive_energy_eV_per_atom": 2.94, "band_gap_eV": 0.91, "gap_is_direct": true, "least_direct_gap_eV": 0.91, "density_g_per_cm3": 4.06, "volume_Å3_per_atom": 32.83, "magnetic_order": "antiferromagnetic", "kind_of_order_is_decided_in_this_method": true, "net_moment_μB_per_formula_unit": 0.0, "formation_energy_with_spin_orbit_eV_per_atom": -1.087, "band_gap_with_spin_orbit_eV": 0.89, "dimensions_of_bonding": 2, "is_polar": false, "nearest_neighbours_Å": {"H–Br": 1.44, "Np–Br": 2.66, "Rb–Br": 3.38}, "neighbours": {"Rb": "8 Br at 3.38 to 4.02 Å", "Np": "6 Br (2 at 2.66, 2 at 2.68 and 2 at 2.71 Å) [NpBr₆ octahedron]", "H": "1 Br at 1.44 Å, facing 1 Br at 2.58 Å (Br–H···Br 174°)", "Br1 and Br3": "1 Np at 2.68 to 2.71 Å and 1 Rb at 3.38 to 3.48 Å", "Br2": "1 H at 2.58 Å (bonded to another atom) and 1 Np at 2.66 Å", "Br4": "1 H at 1.44 Å and 2 Rb at 3.70 and 4.02 Å (Rb–Br–Rb 117°)"}, "lowest_mixture_of_other_formulas": [{"formula": "Rb2NpBr6", "space_group": "P4/mnc", "share_of_atoms": 0.375, "formation_energy_eV_per_atom": -1.873, "structure_is_by_analogy": true}, {"formula": "HBr", "space_group": "Cmc2_1", "share_of_atoms": 0.333, "formation_energy_eV_per_atom": -0.264, "structure_is_from": "the Materials Project"}, {"formula": "NpBr4", "space_group": "I4_1/a", "share_of_atoms": 0.208, "formation_energy_eV_per_atom": -1.599, "structure_is_by_analogy": true}, {"formula": "Br2", "share_of_atoms": 0.083}], "energy_above_that_mixture_meV_per_atom": 43}, "structure": {"cell": {"a": 6.711, "b": 6.581, "c": 9.505, "alpha": 80.18, "beta": 75.21, "gamma": 78.04}, "sites": [["Rb", "1a", 0, 0, 0], ["Np", "1b", 0, 0, 0.5], ["H", "2i", 0.2901, 0.5525, 0.7312], ["Br", "2i", 0.2567, 0.09, 0.6462], ["Br", "2i", 0.2447, 0.6303, 0.4643], ["Br", "2i", 0.2277, 0.1613, 0.2425], ["Br", "2i", 0.2991, 0.4938, 0.8827]], "relaxed_in": "r²SCAN+rVV10", "before_relaxation": {"source": "a calculated one from the Alexandria database", "space_group": "P-1", "cell": {"a": 7.468, "b": 7.578, "c": 9.688, "alpha": 81.63, "beta": 70.36, "gamma": 75.31}, "sites": [["Rb", "1a", 0, 0, 0], ["Np", "1b", 0, 0, 0.5], ["H", "2i", 0.2695, 0.5989, 0.7417], ["Br", "2i", 0.2102, 0.1232, 0.6273], ["Br", "2i", 0.2217, 0.6601, 0.512], ["Br", "2i", 0.2485, 0.0708, 0.2329], ["Br", "2i", 0.294, 0.5559, 0.8876]]}}, "notes_on_the_results": {"notes": ["The crystal's relaxation moved far from the starting structure.", "The strongest bonds, judged by their lengths, form layers, and the shortest contact between those is H–Br at 3.30 Å. Between atoms other than H it is Br–Br at 3.67 Å."]}, "run_times": {"relaxation_and_ground_state": ["The learned potential PET-OMat, first guess at the structure, which DFT may not use (12 atoms): 8 s on 4 vCPUs (AMD EPYC).", "r²SCAN+rVV10 single point, 25 runs (spin-polarised): from 16 s (12 atoms, 36 k-points, light settings) to 4.1 min (24 atoms, 24 k-points, light settings) on 16 vCPUs, summing to 34 min.", "r²SCAN+rVV10 single point (12 atoms, 36 k-points, light settings): 25 s on 4 vCPUs (AMD EPYC).", "r²SCAN+rVV10 single point, 2 runs (24 atoms, 60 k-points, spin-polarised): 4.0 to 5.2 min each on 32 vCPUs.", "r²SCAN+rVV10 relaxation, 9 runs: from 3.9 min (12 atoms, 112 k-points, spin-polarised, 6 steps) to 19 min (12 atoms, 48 k-points, spin-polarised, 25 steps) on 16 vCPUs (AMD EPYC), summing to 77 min.", "r²SCAN+rVV10 relaxation, 3 runs: from 77 s (12 atoms, 112 k-points, 2 steps) to 13 min (24 atoms, 36 k-points, spin-polarised, 9 steps) on 32 vCPUs, summing to 26 min.", "r²SCAN+rVV10 single point with band energies, 4 runs (24 atoms, spin-polarised): from 96 s (16 k-points, bands at 8 k-points) to 2.9 min (56 k-points, bands at 114 k-points) on 16 vCPUs (AMD EPYC), summing to 8.1 min.", "r²SCAN+rVV10+SOC single point with band energies (24 atoms, 16 k-points, bands at 8 k-points): 8.6 min on 16 vCPUs (AMD EPYC).", "Together these used 53 vCPU-hours."]}}